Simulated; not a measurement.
{"formula": "Cu2CoSnS4", "space_group": "I-42m", "property": "relaxed structure and ground state", "method": {"name": "HSEsol", "program": "dft", "in_general": "The crystal is relaxed with density functional theory in a plane-wave PAW code, using HSEsol, a hybrid of PBEsol with a quarter of exact exchange at short range, with spin. DFT starts from a learned potential's guess (PET-MAD or PET-OMat) where that lies near the starting structure, and from the starting structure too where the guess goes far. A few collinear magnetic orders are tried wherever a moment survives, and the relaxation keeps the starting symmetry unless such an order lowers it. All this is at 0 K, for perfectly ordered crystals, without zero-point energy, spin–orbit coupling, a Hubbard U or long-range dispersion forces. Here r²SCAN relaxes each crystal first and searches its magnetic orders. HSEsol then relaxes it again on a coarser k-mesh, and its energy is corrected to the usual mesh by the change that r²SCAN shows between the two. In HSE06, where we tested it, that leaves an error of about 2 meV per atom in an insulator, and up to 20 in a metal. Where both functionals give a crystal no moments and a gap of over 0.15 eV, and r²SCAN shows that the coarser mesh displaces its structure, that is corrected in the same way.", "caveats": ["The hcp Co that was compared keeps the crystal's symmetry. In our tests in HSE06, a state of its d orbitals with lower symmetry lay up to 0.11 eV per atom below that, though still above fcc Co.", "HSEsol keeps HSE06's screening length, which HSE06's authors chose partly by its agreement with 13 solids' measured band gaps, and this crystal may have been among them."]}, "notes": ["The hcp Co that was compared keeps the crystal's symmetry. In our tests in HSE06, a state of its d orbitals with lower symmetry lay up to 0.11 eV per atom below that, though still above fcc Co."], "values": {"volume_Å3_per_atom": 19.19, "density_g_per_cm3": 4.68, "formation_energy_eV_per_atom": -0.566, "band_gap_eV": 1.69, "least_direct_gap_eV": 1.72, "magnetic_order": "antiferromagnetic", "net_spin_moment_μB_per_formula_unit": 0.0, "largest_atomic_spin_moment_μB": 2.45}, "structure": {"cell": {"a": 5.352, "c": 10.718}, "sites": [["Cu", "4d", 0, 0.5, 0.25], ["Co", "2a", 0, 0, 0], ["Sn", "2b", 0, 0, 0.5], ["S", "8i", 0.2407, 0.2407, 0.1304]], "relaxed_in": "HSEsol", "starting_structure": "a measured one from the Crystallography Open Database", "before_relaxation": {"space_group": "I-42m", "cell": {"a": 5.396, "c": 10.789}, "sites": [["Cu", "4d", 0, 0.5, 0.25], ["Co", "2a", 0, 0, 0], ["Sn", "2b", 0, 0, 0.5], ["S", "8i", 0.2421, 0.2421, 0.1332]]}}, "measured": ["Measured at an unlisted temperature: a = 5.396 Å and c = 10.789 Å (Gulay et al., Journal of Alloys and Compounds 377, 306, 2004; COD 1533607). The relaxed volume is 2.3% smaller. In the measured cell, the relaxed fractional coordinates put every atom within 0.04 Å of its measured place."], "notes_on_the_results": {"notes": ["Relaxed Cu₂CoSnS₄: space group I-42m, 8 atoms in the primitive cell, 19.19 Å³ per atom, 4.68 g/cm³", "Neighbours: Cu has 4 S at 2.29 Å [CuS₄ tetrahedron]. Co has 4 S at 2.30 Å [CoS₄ tetrahedron, angles 105 to 112°]. Sn has 4 S at 2.41 Å [SnS₄ tetrahedron]. S has 2 Cu at 2.29 Å, 1 Co at 2.30 Å and 1 Sn at 2.41 Å. The shortest Cu–Cu distance is 3.78 Å, Co–Sn 3.78 Å, Cu–Co 3.79 Å and Cu–Sn 3.79 Å.", "Formation energy: −0.566 eV per atom, from fcc Cu (space group Fm-3m), ferromagnetic fcc Co (space group Fm-3m; HSEsol puts this form 172 meV per atom lower than hcp Co), grey Sn (space group Fd-3m) and orthorhombic S₈ (space group Fddd).", "Magnetism: antiferromagnetic, with no net moment. Spins are opposed in half of the Co–Co pairs at 5.35 Å and in half at 6.56 Å. The spins form alternating (101) layers, 4.8 Å apart. The moments within atomic spheres, whose radii are about 0.4 of each atom's shortest bond and so grow with it, are Co ±2.45, S ±0.03 μB. r²SCAN searched the magnetic orders from five collinear starts, and its best with opposed spins was then relaxed in HSEsol, as were parallel spins. In HSEsol it lies 10.0 meV per Co below them. In r²SCAN itself, the best order with opposed spins lies 27 meV per Co below parallel spins.", "r²SCAN had relaxed the crystal to 19.39 Å³ per atom.", "Band gap (HSEsol): 1.69 eV, indirect. The least direct gap is 1.72 eV. That is in the zone of the magnetic cell, which is twice as large as the crystal's primitive cell and folds its bands. On this structure r²SCAN's gap is 0.78 eV, and its least direct gap is 0.87 eV."]}, "run_times": {"this_calculation": ["r²SCAN single point, 12 runs: from 4 s (8 atoms, 75 k-points, light settings) to 30 s (16 atoms, 32 k-points, spin-polarised) on 4 vCPUs, summing to 2.8 min.", "r²SCAN single point, 3 runs (16 atoms, spin-polarised): from 15 s (128 k-points) to 76 s (144 k-points) on 16 vCPUs, summing to 1.9 min.", "r²SCAN relaxation (8 atoms, 147 k-points, spin-polarised, 5 steps): 21 s on 4 vCPUs (AMD EPYC).", "HSEsol single point, 4 runs (spin-polarised): from 42 s (8 atoms, 4×4×4 k-mesh) to 5.8 min (16 atoms, 32 k-points) on 16 vCPUs, summing to 13 min.", "PBEsol+U single point, 4 runs (spin-polarised): from 5 s (8 atoms, 16 k-points) to 10 s (16 atoms, 15 k-points) on 4 vCPUs (AMD EPYC), summing to 28 s.", "PBEsol+U search for the lowest filling of the orbitals, 2 runs (spin-polarised, light settings): 6 s (8 atoms, 16 k-points) and 39 s (16 atoms, 15 k-points) on 4 vCPUs (AMD EPYC).", "HSEsol relaxation, 2 runs (spin-polarised, 4 steps): 2.0 min (8 atoms, 4×4×4 k-mesh) and 27 min (16 atoms, 32 k-points) on 16 vCPUs.", "r²SCAN single point with band energies, 2 runs (16 atoms, 144 k-points, spin-polarised): 29 s (bands at 48 k-points) and 72 s (bands at 142 k-points) on 16 vCPUs (AMD EPYC).", "HSEsol single point with band energies (16 atoms, 24 k-points, bands at 7 k-points, spin-polarised): 5.0 min on 16 vCPUs (AMD EPYC).", "Together these used 14 vCPU-hours."]}}